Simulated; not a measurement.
{"formula": "Cu2SiS3", "space_group": "Cc", "property": "surface energy and band edges", "of": {"face": "(1 1 1)", "terminations": ["S, with Cu at 0.38 Å beneath it as cut", "S, with Cu at 0.58 Å beneath it as cut"]}, "method": {"name": "r²SCAN on a slab", "program": "dft"}, "notes": ["The cut parts a slightly buckled plane of atoms, and a face that ends in the whole plane can have very different values.", "The cut breaks 11.7 Cu–S (2.26 to 2.33 Å) and 1.7 Si–S (2.28 Å) bonds per nm², for the two new faces together.", "The slab's two sides differ, so its energy and stress are their means, and any pair of numbers is in the order of the terminations.", "The slab is bare and stoichiometric. A learned potential (PET-OMat) chose its cut.", "The remaining notes are on the crystal's structure and ground state.", "A crystal with this formula and space group has been made, but this one began from another, predicted structure, and needn't have the same arrangement of atoms.", "r²SCAN puts Cu's and Ag's filled d levels too high, so such a compound's gap is typically 0.6 to 1.1 eV too narrow, and can close."], "caution": "Some of these results are doubtful; see the notes after them.", "structure": {"cell": {"a": 10.975, "b": 6.319, "c": 7.01, "beta": 120.54}, "sites": [["Cu", "4a", 0, 0.0807, 0], ["Cu", "4a", 0.1671, 0.4139, 0.5263], ["Si", "4a", 0.3163, 0.0831, 0.9914], ["S", "4a", 0.1274, 0.0865, 0.3744], ["S", "4a", 0.2924, 0.4044, 0.9005], ["S", "4a", 0.4456, 0.0746, 0.3682]], "relaxed_in": "r²SCAN", "starting_structure": "a calculated one from the Alexandria database", "slab": {"atoms": 60, "thickness_A": 17.5, "surface_cell": {"a": 6.33, "b": 9.44, "gamma": 89.6}}}, "values": {"mean_surface_energy_J_per_m2": null, "ionisation_energy_eV": null, "electron_affinity_eV": null}, "ground_state": {"method": "r²SCAN", "program": "dft", "energy_above_hull_meV_per_atom": 22, "magnetic_order": "none"}, "notes_on_the_results": {"notes": ["As cut, the slab has an electric field inside, from a polar cut or from charge that passes between its sides, and it wasn't relaxed. Another termination of this face needn't have one. Such a field tilts a slab's levels, and makes its energy depend on its thickness. So its figures are unreliable, and none is given as a value.", "The remaining notes are on the crystal's structure and ground state.", "Another structure of this formula, one from the Materials Project in space group Cc too but with its atoms arranged differently, lies 16 meV per atom below the crystal."], "on_the_method": {"known_error": "None applies, since it gives no value."}}, "run_times": {"this_property": ["The learned potential PET-OMat, first guess at the structure, which DFT may not use (12 atoms): 10 s on 4 vCPUs (AMD EPYC).", "The learned potential PET-OMat, screening and relaxations of candidate slabs, 6 runs (at most 128 atoms): from 64 s (1 face) to 5.9 min (15 faces) on 16 vCPUs, summing to 15 min.", "r²SCAN single point, 25 runs: from 27 s (48 atoms, 6 k-points, cell with vacuum) to 7.8 min (60 atoms, 54 k-points, cell with vacuum) on 16 vCPUs, summing to 44 min.", "r²SCAN single point, 6 runs (12 atoms): from 23 s (140 k-points) to 40 s (180 k-points) on 4 vCPUs, summing to 3.4 min.", "r²SCAN relaxation in a fixed cell, 2 runs (8 k-points, cell with vacuum): 1.9 min (72 atoms, 5 steps) and 2.2 min (48 atoms, 12 steps) on 16 vCPUs.", "r²SCAN single point with band energies (72 atoms, 15 k-points, bands at 17 k-points, cell with vacuum): 3.9 min on 16 vCPUs (Intel Xeon).", "r²SCAN single point with band energies, 2 runs (12 atoms, bands at 1 k-point): 16 s (75 k-points) and 19 s (100 k-points) on 4 vCPUs (Intel Xeon).", "HSE06 single point with band energies (12 atoms, 75 k-points, bands at 2 k-points): 45 s on 16 vCPUs (Intel Xeon).", "HSE06 single point (48 atoms, 6 k-points, cell with vacuum): 3.2 min on 16 vCPUs (Intel Xeon).", "Together these used 19 vCPU-hours.", "These runs were for 9 cuts of its faces together."]}}